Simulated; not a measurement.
{"formula": "SrMn2O6", "space_group": "P-31m", "property": "electric field gradients and quadrupole couplings", "method": {"name": "r²SCAN+U (U = 1.7 eV on Mn)", "program": "dft", "known_error": "In our tests on 74 crystals, none a known magnet or with a U, 83 quadrupole couplings lay typically 10% from the measured ones, but small ones can be far off, and in four salts with nearly degenerate d orbitals Fe's Mössbauer splittings were mostly 1.6 to 3 times too large."}, "notes": ["The gradients are for atoms at rest. Vzz is the tensor's principal value of largest size. A coupling is the size of eQVzz/h, for the isotope's tabulated quadrupole moment Q (Stone, IAEA, INDC(NDS)-0833, 2021).", "The gradients are those of the magnetic state, whose order, uneven filling of the orbitals or slight distortion can give a site a gradient or an asymmetry that the structure's symmetry forbids. Where it makes a site's atoms differ, the largest is given. An NQR line leaves out the hyperfine field of that order, which would split it.", "The remaining notes are on the crystal's structure and ground state.", "r²SCAN+U can choose the wrong magnetic order, or give one to a crystal that really has none."], "caution": "Some of these results are doubtful; see the notes after them.", "structure": {"cell": {"a": 4.909, "c": 5.413}, "sites": [["Sr", "1a", 0, 0, 0], ["Mn", "2d", "1/3", "2/3", 0.5], ["O", "6k", 0.3866, 0, 0.3046]], "relaxed_in": "r²SCAN+U (U = 1.7 eV on Mn)", "starting_structure": "a calculated one from the Open Quantum Materials Database"}, "values": {"sites": {"Sr": {"Vzz_1e21_V_per_m2": -4.42, "asymmetry": 0.0, "isotope": "87Sr", "quadrupole_coupling_size_MHz": 32.6, "highest_NQR_line_MHz": 5.43}, "Mn": {"Vzz_1e21_V_per_m2": -2.76, "asymmetry": 0.0, "Vzz_axis": "along c", "isotope": "55Mn", "quadrupole_coupling_size_MHz": 22.1, "highest_NQR_line_MHz": 6.62}, "O": {"Vzz_1e21_V_per_m2": -4.65, "asymmetry": 0.35, "isotope": "17O", "quadrupole_coupling_size_MHz": 2.88, "highest_NQR_line_MHz": 0.844}}}, "ground_state": {"method": "r²SCAN+U", "program": "dft", "energy_above_hull_meV_per_atom": 164, "magnetic_order": "ferromagnetic"}, "notes_on_the_results": {"notes": ["By Löwdin's projections, Mn's d orbitals hold 4.97 electrons, and dxy + dx²−y² − (dxz + dyz)/2 − dz² is −0.05, with z along the axis of Vzz. These counts move charge from anions to cations, so they compare only between sites with like neighbours, and to about 0.03 electron. A positive imbalance makes Vzz more positive, but uneven p orbitals, which aren't counted, often outweigh it.", "At Sr and O, a coarser mesh of k-points may change the gradient by up to a quarter, or by 0.04 × 10²¹ V/m² where it is small.", "The remaining notes are on the crystal's structure and ground state.", "The gap depends on the magnetic order: on the k-points of the final runs in r²SCAN+U, an order with opposed spins at +5.9 meV per Mn has a gap of about 0.6 eV, where the given order has none.", "The Mn ions lie on a symmetry axis and, by a rough count from the net moment, may have their d level partly filled, and no run started from a Jahn–Teller distortion that alternates from ion to ion. So r²SCAN+U could have missed a gap that needs such a distortion, or an order of the orbitals or charges.", "The electrons with a U may settle in several states, and this is the lowest that a search found in this cell.", "The crystal comes out as a metal with its U, which suits insulators: a U favours moments, and an order of charges or orbitals that would open a gap can be missed."]}, "run_times": {"this_property": ["r²SCAN+U single point with electric field gradients, 2 runs (9 atoms, spin-polarised): 31 s (2,028 k-points) and 58 s (4,335 k-points) on 16 vCPUs (AMD EPYC).", "r²SCAN+U single point (9 atoms, 1,200 k-points, spin-polarised): 24 s on 16 vCPUs (AMD EPYC).", "Together these used 30 vCPU-minutes."]}}